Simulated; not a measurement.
{"formula": "Y4Mg3Ir", "space_group": "P4/mmm", "property": "electric field gradients and quadrupole couplings", "method": {"name": "r²SCAN", "program": "dft", "known_error": "These runs use the DFT code's usual PAW data, as the ground state did."}, "notes": ["The gradients are for atoms at rest. Vzz is the tensor's principal value of largest size. A coupling is the size of eQVzz/h, for the isotope's tabulated quadrupole moment Q (Stone, IAEA, INDC(NDS)-0833, 2021). A site's number counts its element's sites in the structure's order.", "Spin–orbit coupling is left out, which can move the gradients at and beside Ir. In our tests it moved some heavy elements' by next to nothing, and Bi's in Bi₂Se₃ by over half.", "The gradients are those of the magnetic state, whose order, uneven filling of the orbitals or slight distortion can give a site a gradient or an asymmetry that the structure's symmetry forbids. Where it makes a site's atoms differ, the largest is given. An NQR line leaves out the hyperfine field of that order, which would split it."], "caution": "Some of these results are doubtful; see the notes after them.", "structure": {"cell": {"a": 3.595, "c": 15.799}, "sites": [["Y", "2g", 0, 0, 0.1312], ["Y", "2g", 0, 0, 0.3997], ["Mg", "1c", 0.5, 0.5, 0], ["Mg", "2h", 0.5, 0.5, 0.2618], ["Ir", "1d", 0.5, 0.5, 0.5]], "relaxed_in": "r²SCAN", "starting_structure": "a calculated one from the Alexandria database"}, "values": {"sites": {"Y1": {"Vzz_1e21_V_per_m2": null}, "Y2": {"Vzz_1e21_V_per_m2": 2.56, "asymmetry": 0.0}, "Mg1": {"Vzz_1e21_V_per_m2": 0.0}, "Mg2": {"Vzz_1e21_V_per_m2": 0.17, "asymmetry": 0.0, "isotope": "25Mg", "quadrupole_coupling_size_MHz": 0.838, "highest_NQR_line_MHz": 0.251}, "Ir": {"Vzz_1e21_V_per_m2": -7.46, "asymmetry": 0.0, "Vzz_axis": "along c", "isotope": "191Ir", "quadrupole_coupling_size_MHz": 147, "highest_NQR_line_MHz": 73.6}}}, "ground_state": {"method": "r²SCAN", "program": "dft", "energy_above_hull_meV_per_atom": 54, "magnetic_order": "ferromagnetic"}, "notes_on_the_results": {"notes": ["In 10²¹ V/m², Vzz comes out as −0.36 (asymmetry 0.00) at Y1. That isn't given as a value, since it changes much with the k-points.", "By Löwdin's projections in the DFT code, Ir's d orbitals hold 8.16 electrons, and dxy + dx²−y² − (dxz + dyz)/2 − dz² is +0.04, with z along the axis of Vzz. These counts move charge from anions to cations, so they compare only between sites with like neighbours, and to about 0.03 electron. A positive imbalance makes Vzz more positive, but uneven p orbitals, which aren't counted, often outweigh it.", "At Mg1, Vzz is under 0.005 in size, and is counted as zero.", "The gradient at Ir is less sure than the known error says.", "At Y2 and Mg2, a coarser mesh of k-points may change the gradient by up to a quarter, or by 0.04 × 10²¹ V/m² where it is small.", "The remaining notes are on the crystal's structure and ground state.", "DFT often gives a metal weak moments that the real one lacks, so this one's may not be real."]}, "run_times": {"this_property": ["r²SCAN single point with electric field gradients (8 atoms, 1,944 k-points, spin-polarised): 3.6 min on 4 vCPUs (Intel Xeon).", "r²SCAN single point with electric field gradients on a coarser k-mesh as a check (8 atoms, 900 k-points, spin-polarised): 66 s on 4 vCPUs (Intel Xeon).", "r²SCAN single point (8 atoms, 484 k-points, spin-polarised): 65 s on 4 vCPUs (AMD EPYC).", "Together these used 23 vCPU-minutes."]}}